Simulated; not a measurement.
{"formula": "Y3Pd2Ag", "space_group": "P4/mmm", "property": "Bader charges", "method": {"name": "r²SCAN, with Bader's analysis of the density", "program": "our DFT code", "known_error": "In our tests on over 100 crystals, our DFT code's and VASP's mean charges of an element differed by 0.01 e in the median, and by about 0.3 e at most, in perchlorates, where our DFT code's match a calculation with all the electrons."}, "notes": ["A Bader charge is not an oxidation state: in a salt it's usually smaller, and in an alloy it also counts how the atoms share the space.", "Our own script averages the atoms' charges, and gives any maximum of the density on a bond between two like atoms of a non-metal or metalloid to those atoms.", "Electrons between the atoms, as in an electride, count as an atom's unless the density has a maximum there."], "structure": {"cell": {"a": 3.53, "c": 10.693}, "sites": [["Y", "1a", 0, 0, 0], ["Y", "2g", 0, 0, 0.3227], ["Pd", "2h", 0.5, 0.5, 0.1629], ["Ag", "1d", 0.5, 0.5, 0.5]], "relaxed_in": "r²SCAN", "starting_structure": "a calculated one from the Alexandria database"}, "values": {"mean_charges_e": {"Y": 1.63, "Pd": -1.73, "Ag": -1.43}, "mean_basin_volumes_Å3": {"Y": 16.1, "Pd": 28.1, "Ag": 29.0}}, "ground_state": {"method": "r²SCAN", "program": "our DFT code", "energy_above_hull_meV_per_atom": 24, "magnetic_order": "none"}, "run_times": {"this_property": ["Our DFT code, r²SCAN single point with Bader charges (6 atoms, 726 k-points): 14 s on 4 vCPUs (AMD EPYC)."]}}